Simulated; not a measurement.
{"formula": "ScSbTe", "space_group": "Pnma", "property": "spin–orbit splittings at the band edges", "method": {"name": "r²SCAN with spin–orbit coupling", "program": "dft", "known_error": "In our tests on 11 semiconductors with no atom heavier than tellurium, r²SCAN's split-off energies were typically 5% under the measured ones (in Carrier and Wei, arXiv:cond-mat/0403409), while its gaps are usually too narrow, and its spin splittings have had only one test against measurement (Sakano et al., arXiv:1205.3005)."}, "notes": ["The bands, and so the gap, were made self-consistent with spin–orbit coupling, with no atom moved.", "The crystal has an inversion, which with time reversal keeps every level twofold, so no band's spins are split.", "Coordinates of k are in the reciprocal axes of the conventional cell.", "The remaining notes are on the crystal's structure and ground state.", "The ground state's two gaps alone don't show whether spin–orbit coupling has inverted the bands.", "Without spin–orbit coupling, a narrow gap in r²SCAN+rVV10 of a compound of Sb, Te, Hg or Tl can be too wide as well as too narrow."], "values": {"r²SCAN_gap_without_the_coupling_eV": 0.1, "r²SCAN_gap_with_the_coupling_eV": 0.06, "valence_top_at": "near k = (0.35, 0, 0)", "conduction_bottom_at": "Γ", "valence_spin_splitting_meV": 0, "valence_spin_splitting_coefficient_α_eV_Å": 0, "conduction_spin_splitting_meV": 0, "conduction_spin_splitting_coefficient_α_eV_Å": 0}, "structure": {"cell": {"a": 7.58, "b": 4.077, "c": 9.785}, "sites": [["Sc", "4c", 0.2292, 0.25, 0.1603], ["Sb", "4c", 0.1194, 0.25, 0.4552], ["Te", "4c", 0.0698, 0.25, 0.8467]], "relaxed_in": "r²SCAN+rVV10", "starting_structure": "a calculated one from the Alexandria database"}, "ground_state": {"method": "r²SCAN+rVV10", "program": "dft", "energy_above_hull_meV_per_atom": 65, "magnetic_order": "none"}, "notes_on_the_results": {"notes": ["Without the coupling, neither edge is a threefold level that lies clear of the other bands, so no split-off energy is given."]}, "run_times": {"this_property": ["r²SCAN single point, 2 runs (12 atoms): 8 s (36 k-points) and 13 s (126 k-points) on 4 vCPUs (AMD EPYC).", "r²SCAN single point with band energies (12 atoms, 72 k-points, bands at 103 k-points): 12 s on 16 vCPUs (AMD EPYC).", "r²SCAN single point with band energies (12 atoms, 72 k-points, bands at 32 k-points): 14 s on 4 vCPUs (AMD EPYC).", "r²SCAN+SOC single point with band energies (12 atoms, 60 k-points, with a search for the band edges over many further k-points): 23 s on 16 vCPUs (AMD EPYC).", "Together these used 12 vCPU-minutes."]}}